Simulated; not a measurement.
{"title": "Infrared bands before and after a step. C₂H₂(g) → C₂H₂*, at the two atoms of one dimer (bare Si and bare Si) on otherwise H-covered 3C-SiC(001)-2×1", "sort": "addition to dangling bonds", "process": "epitaxy on 3C-SiC from the vapour, or its doping, pretreatment or contamination", "equation": "C₂H₂(g) → C₂H₂*", "surface": "H-covered 3C-SiC(001)-2×1: rows of dimers, eight to a cell, on the face that ends in Si. Each dangling bond bears H, except at the reacting site. The site is the two atoms of one dimer (Si and Si), which are bare. What it costs to uncover a site isn't counted. In the equation, * marks a group on the surface.", "molecules": ["acetylene"], "series": [{"series": "addition to dangling bonds, as the crystal changes (reaction: C₂H₂(g) → C₂H₂*; face: (001)-2×1; cover of the other sites: H; site: the two atoms of one dimer)", "what_changes": "the crystal", "here": "3C-SiC, at the two atoms of one dimer (bare Si and bare Si)"}, {"series": "addition to dangling bonds, as the reaction changes (crystal: 3C-SiC; face: (001)-2×1; cover of the other sites: H; at the two atoms of one dimer (bare Si and bare Si))", "what_changes": "the reaction", "here": "C₂H₂(g) → C₂H₂*"}], "method": {"structures": "The slab has 7 atomic layers, and was built at the bulk's r²SCAN+rVV10 lattice constants. Its lowest two layers are held, as is the underside's ending of H on dimers. The top's reconstruction and cover were chosen, and weren't tested against others. A learned potential (or in a few steps a rule) proposed the step's product, and r²SCAN+rVV10 in our DFT code relaxed it and the surface before the step. Lower forms may exist. The periodic cell is 12.31 by 12.31 Å at 90°, with about 10 Å of vacuum along z. For this record each method relaxed all but the 48 held atoms again, in that same cell, by our quasi-Newton optimiser on VASP's forces, to 0.015 eV/Å unless a doubt says otherwise.", "dft": "Plane-wave PAW DFT in VASP 6.6.1, with a cutoff of 520 eV, a 2×2 mesh of k-points shifted from Γ by 0.5 and 0.5 of a step, Gaussian smearing of 0.02 eV, a dipole correction, and no spin unless a note says so. A value is r²SCAN+rVV10's unless it names another method.", "vibrations": "Each method's force constants are from central differences of its forces, at ±0.03 Å, or ±0.015 Å for an H on C, N, O, F or another H. Only the atoms whose positions are listed move: the added and the reacting groups, some other groups whose bond to H the step stretches, shortens or turns, and some of the atoms that hold them. The others are held in place, and atoms that a translation of the slab relates share their constants.", "bands": "A band gathers nearby modes with one assignment, and gives their summed intensity and their mean wavenumber, weighted by the intensities of r²SCAN+rVV10's modes. Another method's modes, and those with every moving H replaced by D, are matched by overlap, and left out where that is poor. Modes under 300 cm⁻¹ aren't given, nor the slab's own, nor most that are dark because like groups move out of phase. A band's coupling is the kinetic energy that the held neighbours would have as free masses, as a share of its own. It's stated from 4%, where the band is less sure, and the band is left out from 8%, or from 30% for a ligand's own motion. Some that are given still lie among the slab's own phonons, and would mix with them.", "assignments": "Our code makes the assignments, by each bond's share of the potential energy and the bends' kinetic energies. Shares are rough for bends, and for bonds in a ring or a bridge, so a name with a share under half is unsure too. “On” lists a group's bonded neighbours, and a dash says nothing of a bond's order. A force constant is the Cartesian one between the bond's two atoms, along the bond, and not a valence one.", "intensities": "An intensity is the usual double-harmonic one, per mole of cells, for only the named directions of the field. The normal one is from the slope of the whole cell's dipole, so it includes the slab's screening, and is that for a field in the vacuum. That slope is found from the forces in fields of ±0.1 V/Å. The in-plane one sums both directions, from PBEsol's Born charges by perturbation theory, with no dipole correction. These are rough on so few k-points, and what their sum misses zero by is taken off the slab's own heavy atoms. ", "anharmonicity": "“With anharmonicity” is an estimate for stretches of H, which takes each bond as a Morse oscillator whose exponent is from DFT's forces at ±0.06 Å, with one exponent for all of a carbon's H. It's rough for hydrogen-bonded groups."}, "known_errors": ["Against 31 measured bands of groups on semiconductors, r²SCAN+rVV10's wavenumbers (with anharmonicity for stretches of H, and otherwise harmonic) are a median 0.6% off, or 12 cm⁻¹, with 12 too high. 30 are within 6%, and the worst is 7% off. Of 23 differences of 20 cm⁻¹ or more between like bands, 23 have the right sign, and their median error is 30%. That passed our marks, which were a median of 2.5%, nine in ten within 6%, four signs in five, and differences to 50%.", "Intensities weren't checked on surfaces. In 21 measured bands of 8 small gases, r²SCAN+rVV10's are a median 18% off, and lie between 0.7 and 1.6 times the measured ones, which are themselves unsure by 10 to 20%.", "The former's intensities of over 10 km/mol changed by a median of under 1% (at most 87%).", "The former's intensities of over 10 km/mol changed by a median 3% (at most 25%).", "Wavenumbers are unscaled, and are for this one structure at rest, with its periodic images moving in phase. Overtones, Fermi resonances, line widths, temperature, other conformers and sites, and coupling to groups that are held are all left out."], "before_the_step": {"moving_atoms": "SiH", "modes_given": "3 of 6", "bands": [{"assignment": "Si–H stretch of SiH on two C and Si", "at": "Si10", "modes": 1, "harmonic_per_cm": {"r²SCAN+rVV10": 2214, "rev-vdW-DF2": 2141, "PBEsol": 2139}, "with_anharmonicity_per_cm": 2135, "harmonic_with_D_per_cm": 1592, "bond_Å": {"r²SCAN+rVV10": 1.482, "rev-vdW-DF2": 1.494, "PBEsol": 1.498}, "force_constant_eV_per_Å2": 16.7}, {"assignment": "bend of SiH on two C and Si", "at": "Si10", "coupling_percent": 5, "modes": 1, "harmonic_per_cm": {"r²SCAN+rVV10": 735, "rev-vdW-DF2": 707, "PBEsol": 695}, "harmonic_with_D_per_cm": 554, "normal_intensity_km_per_mol": {"r²SCAN+rVV10": 0.0, "rev-vdW-DF2": 0.0, "PBEsol": 0.0}}, {"assignment": "bend of SiH on two C and Si", "at": "Si10", "coupling_percent": 6, "modes": 1, "harmonic_per_cm": {"r²SCAN+rVV10": 651, "rev-vdW-DF2": 616, "PBEsol": 593}, "harmonic_with_D_per_cm": 486, "normal_intensity_km_per_mol": {"r²SCAN+rVV10": 0.4, "rev-vdW-DF2": 0.4, "PBEsol": 0.2}}], "agreement": "rev-vdW-DF2's wavenumbers lie a mean 4.2% below r²SCAN+rVV10's, and it agrees on the order of 1 of 1 pair of bands 20 to 200 cm⁻¹ apart. PBEsol's wavenumbers lie a mean 5.9% below r²SCAN+rVV10's, and it agrees on the order of 1 of 1 pair of bands 20 to 200 cm⁻¹ apart.", "positions_Å": "Si10 2.71 6.16 12.56; H138 3.38 6.16 13.89"}, "after_the_step": {"moving_atoms": "Si₃C₂H₃", "modes_given": "10 of 24", "bands": [{"assignment": "C–H stretch of CH on C and Si", "at": "C143 C144", "modes": 2, "harmonic_per_cm": {"r²SCAN+rVV10": 3087, "rev-vdW-DF2": 3006, "PBEsol": 3026}, "range_per_cm": [3069, 3092], "by_field_per_cm": {"normal": 3092, "in_plane": 3069}, "with_anharmonicity_per_cm": 2954, "harmonic_with_D_per_cm": 2286, "normal_intensity_km_per_mol": {"r²SCAN+rVV10": 20, "rev-vdW-DF2": 19, "PBEsol": 14}, "in_plane_intensity_km_per_mol": {"PBEsol": 5.6}, "bond_Å": {"r²SCAN+rVV10": 1.092, "rev-vdW-DF2": 1.101, "PBEsol": 1.102}, "force_constant_eV_per_Å2": 30.9}, {"assignment": "Si–H stretch of SiH on two C and Si", "at": "Si10", "modes": 1, "harmonic_per_cm": {"r²SCAN+rVV10": 2155, "rev-vdW-DF2": 2083, "PBEsol": 2093}, "with_anharmonicity_per_cm": 2075, "harmonic_with_D_per_cm": 1550, "bond_Å": {"r²SCAN+rVV10": 1.492, "rev-vdW-DF2": 1.505, "PBEsol": 1.506}, "force_constant_eV_per_Å2": 15.7}, {"assignment": "C–C stretch of CH on C and Si", "at": "C144", "modes": 1, "harmonic_per_cm": {"r²SCAN+rVV10": 1472, "rev-vdW-DF2": 1439, "PBEsol": 1456}, "harmonic_with_D_per_cm": 1443, "normal_intensity_km_per_mol": {"r²SCAN+rVV10": 0.2, "rev-vdW-DF2": 0.1, "PBEsol": 0.2}, "in_plane_intensity_km_per_mol": {"PBEsol": 0.0}, "bond_Å": {"r²SCAN+rVV10": 1.36, "rev-vdW-DF2": 1.365, "PBEsol": 1.363}, "force_constant_eV_per_Å2": 44.8}, {"assignment": "bend of CH on C and Si", "at": "C143 C144", "modes": 1, "harmonic_per_cm": {"r²SCAN+rVV10": 1264, "rev-vdW-DF2": 1222, "PBEsol": 1210}, "harmonic_with_D_per_cm": 1045, "normal_intensity_km_per_mol": {"r²SCAN+rVV10": 0.0, "rev-vdW-DF2": 0.0, "PBEsol": 0.0}, "in_plane_intensity_km_per_mol": {"PBEsol": 26}}, {"assignment": "bend of SiH on two C and Si", "at": "Si10", "coupling_percent": 5, "modes": 1, "harmonic_per_cm": {"r²SCAN+rVV10": 757, "rev-vdW-DF2": 728, "PBEsol": 709}, "harmonic_with_D_per_cm": 564, "normal_intensity_km_per_mol": {"r²SCAN+rVV10": 0.0, "rev-vdW-DF2": 0.0, "PBEsol": 0.0}}, {"assignment": "bend of CH on C and Si", "at": "C143 C144", "modes": 1, "harmonic_per_cm": {"r²SCAN+rVV10": 737, "rev-vdW-DF2": 710, "PBEsol": 713}, "harmonic_with_D_per_cm": 598, "normal_intensity_km_per_mol": {"r²SCAN+rVV10": 0.0, "rev-vdW-DF2": 0.0, "PBEsol": 0.0}}, {"assignment": "Si–C stretch of CH on C and Si", "at": "C143 C144", "share_percent": 61, "mixed_with": "motion of the slab's own bonds (21%)", "modes": 2, "harmonic_per_cm": {"r²SCAN+rVV10": 724, "rev-vdW-DF2": 702, "PBEsol": 713}, "harmonic_with_D_per_cm": 692, "bond_Å": {"r²SCAN+rVV10": 1.9, "rev-vdW-DF2": 1.911, "PBEsol": 1.904}, "force_constant_eV_per_Å2": 13.0}, {"assignment": "bend of SiH on two C and Si", "at": "Si10", "coupling_percent": 6, "modes": 1, "harmonic_per_cm": {"r²SCAN+rVV10": 665, "rev-vdW-DF2": 636, "PBEsol": 621}, "harmonic_with_D_per_cm": 505, "normal_intensity_km_per_mol": {"r²SCAN+rVV10": 0.3, "rev-vdW-DF2": 0.2, "PBEsol": 0.1}}], "agreement": "rev-vdW-DF2's wavenumbers lie a mean 3.3% below r²SCAN+rVV10's, and it agrees on the order of 5 of 5 pairs of bands 20 to 200 cm⁻¹ apart. PBEsol's wavenumbers lie a mean 3.5% below r²SCAN+rVV10's, and it agrees on the order of 3 of 5 pairs of bands 20 to 200 cm⁻¹ apart.", "positions_Å": "Si10 2.74 6.16 12.53; Si11 6.55 6.16 12.44; Si12 8.84 6.16 12.44; H138 3.52 6.16 13.81; C143 7.02 6.16 14.28; C144 8.38 6.16 14.28; H145 8.97 6.16 15.20; H146 6.43 6.16 15.20"}, "difference_spectrum": {"about": "r²SCAN+rVV10's harmonic spectrum of the moving groups alone, after the step less before, for a field along the normal, with Gaussian lines 20 cm⁻¹ wide at half height. These are its largest peaks above 1120 cm⁻¹ that come from the bands given, each as the km/mol of one line of the same height. A band that only shifts makes a loss beside a gain, though one of the two can be too low or too weak to be listed. Gases aren't included. Nor are any groups that were held, whose intensities can change by as much or more, as an adsorbate screens or turns them.", "peaks": [{"per_cm": 3092, "gain": 20, "mostly": "C–H stretch of CH on C and Si"}, {"per_cm": 2214, "mostly": "Si–H stretch of SiH on two C and Si"}, {"per_cm": 2155, "mostly": "Si–H stretch of SiH on two C and Si"}], "held_groups": "By PBEsol's forces in fields of ±0.1 V/Å, and with each bond as a local mode, the held bonds' stretches' summed normal intensity goes from 124 to 130 km/mol for 13 Si–H."}, "run_times": ["r²SCAN+rVV10 relaxation in VASP, after a rough warm-up in PBEsol, 2 runs (142 to 146 atoms): 1,309 to 2,403 s each on 32 vCPUs (AMD EPYC).", "r²SCAN+rVV10 force constants and dipole derivatives by finite differences in VASP, after a rough warm-up in PBEsol, 3 runs (142 to 146 atoms): 4,332 to 12,546 s each on 32 vCPUs (AMD EPYC, Intel Xeon).", "r²SCAN+rVV10 forces in two fields along the normal in VASP, after a rough warm-up in PBEsol, 2 runs (142 to 146 atoms): 685 to 857 s each on 32 vCPUs (AMD EPYC, Intel Xeon).", "rev-vdW-DF2 relaxation in VASP, after a rough warm-up in PBEsol, 2 runs (142 to 146 atoms): 1,480 to 1,617 s each on 16 vCPUs (AMD EPYC, Intel Xeon).", "rev-vdW-DF2 force constants and dipole derivatives by finite differences in VASP, after a rough warm-up in PBEsol, 2 runs (142 to 146 atoms): 2,432 to 10,850 s each on 16 vCPUs (AMD EPYC, Intel Xeon).", "rev-vdW-DF2 forces in two fields along the normal in VASP, after a rough warm-up in PBEsol, 2 runs (142 to 146 atoms): 814 to 944 s each on 16 vCPUs (AMD EPYC).", "PBEsol relaxation in VASP, after a rough warm-up in PBEsol, 2 runs (142 to 146 atoms): 646 to 961 s each on 16 vCPUs (AMD EPYC).", "PBEsol force constants and dipole derivatives by finite differences in VASP, after a rough warm-up in PBEsol, 2 runs (142 to 146 atoms): 1,678 to 7,929 s each on 16 vCPUs (AMD EPYC).", "PBEsol Born charges by perturbation theory in VASP, after a rough warm-up in PBEsol, 2 runs (142 to 146 atoms): 1,851 to 3,344 s each on 16 vCPUs (AMD EPYC).", "PBEsol forces in two fields along the normal in VASP, after a rough warm-up in PBEsol, 2 runs (142 to 146 atoms): 649 to 1,105 s each on 16 vCPUs (AMD EPYC, Intel Xeon)."]}